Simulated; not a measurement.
{"formula": "Th5Os2Au2", "space_group": "Cmce", "property": "Bader charges", "method": {"name": "r²SCAN, with Bader's analysis of the density", "program": "our DFT code", "known_error": "In our tests on over 100 crystals, our DFT code's and VASP's mean charges of an element differed by 0.01 e in the median, and by about 0.3 e at most, in perchlorates, where our DFT code's match a calculation with all the electrons."}, "notes": ["Sites are numbered by element in the order of the structure's list, and are given only where an element's atoms differ by 0.05 e or more.", "A Bader charge is not an oxidation state: in a salt it's usually smaller, and in an alloy it also counts how the atoms share the space.", "Our own script averages the atoms' charges, and gives any maximum of the density on a bond between two like atoms of a non-metal or metalloid to those atoms.", "Electrons between the atoms, as in an electride, count as an atom's unless the density has a maximum there.", "The values leave out spin–orbit coupling."], "structure": {"cell": {"a": 15.465, "b": 7.744, "c": 7.893}, "sites": [["Th", "4a", 0, 0, 0], ["Th", "16g", 0.125, 0.1632, 0.3358], ["Os", "8f", 0, 0.1405, 0.6358], ["Au", "8d", 0.2101, 0, 0]], "relaxed_in": "r²SCAN", "starting_structure": "a calculated one from the Alexandria database"}, "values": {"mean_charges_e": {"Th": 1.49, "Os": -2.1, "Au": -1.62}, "charges_of_unlike_sites_e": {"Th1": 1.24, "Th2": 1.55}, "mean_basin_volumes_Å3": {"Th": 23.6, "Os": 26.8, "Au": 32.3}}, "ground_state": {"method": "r²SCAN", "program": "our DFT code", "energy_above_hull_meV_per_atom": 41, "magnetic_order": "none"}, "run_times": {"this_property": ["Our DFT code, r²SCAN single point with Bader charges (18 atoms, 200 k-points): 30 s on 16 vCPUs (Intel Xeon)."]}}